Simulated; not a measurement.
{"formula": "(NH4)2NbOF5", "space_group": "C2/c", "property": "refractive index and optical absorption", "method": {"name": "r²SCAN+rVV10 by independent particles, moved to HSE06's gap, without excitons, local fields, phonons or spin–orbit coupling", "program": "dft", "known_error": "In our tests on three crystals of molecules or rare-gas atoms the refractive index was 6 to 9% too high, partly because their relaxed cells are denser than the measured ones."}, "notes": ["The onsets rest on HSE06's gap, which is too narrow in such crystals, and leave out excitons, which lower a real edge and so take back much of that error, or reverse it. In our two tests, that gap lay 0.3 and 0.4 eV above the measured edge of absorption.", "Coordinates of k are in the reciprocal axes of the conventional cell.", "The remaining notes are on the crystal's structure and ground state.", "In a wide-gap oxide of Ti, V, Nb, Ta, Mo or W, the gap in r²SCAN+rVV10 is typically 0 to 15% below the measured edge of absorption, by our tests."], "structure": {"cell": {"a": 20.089, "b": 5.881, "c": 14.172, "beta": 134.69}, "sites": [["N", "8f", 0.1202, 0.2452, 0.3026], ["N", "8f", 0.1391, 0.2527, 0.6694], ["H", "8f", 0.0594, 0.1533, 0.2356], ["H", "8f", 0.0899, 0.3382, 0.5815], ["H", "8f", 0.1067, 0.4119, 0.3074], ["H", "8f", 0.1261, 0.2713, 0.7279], ["H", "8f", 0.1377, 0.082, 0.6517], ["H", "8f", 0.1518, 0.2428, 0.2686], ["H", "8f", 0.1639, 0.1717, 0.3946], ["H", "8f", 0.2048, 0.3112, 0.7188], ["Nb", "8f", 0.1237, 0.2513, 0.9741], ["O", "8f", 0.105, 0.2861, 0.8342], ["F", "8f", 0.0316, 0.0146, 0.9105], ["F", "8f", 0.0358, 0.4773, 0.9346], ["F", "8f", 0.1615, 0.2086, 0.1572], ["F", "8f", 0.213, 0.0018, 0.0517], ["F", "8f", 0.2207, 0.4785, 0.0816]], "relaxed_in": "r²SCAN+rVV10", "starting_structure": "a measured one from the Crystallography Open Database"}, "values": {"refractive_index_at_long_wavelengths": 1.57, "electronic_permittivity": 2.48, "refractive_index_at_589_nm": 1.59, "refractive_index_at_589_nm_by_polarisation": {"nearly perpendicular to the bc plane": 1.53, "along b": 1.56, "at 7° from c": 1.67}, "birefringence_at_long_wavelengths": 0.129, "birefringence_at_589_nm": 0.138, "abbe_number": 57, "onset_of_direct_absorption_at_1_per_μm_eV": 6.39, "onset_above_band_gap_eV": 0.02, "onset_of_direct_absorption_at_10_per_μm_eV": 7.42, "direct_absorption_at_589_nm_per_μm": 0, "efficiency_of_an_ideal_solar_cell_0.5_μm_thick_by_direct_absorption_percent": 0.0}, "ground_state": {"method": "r²SCAN+rVV10", "program": "dft", "energy_above_hull_meV_per_atom": 0, "magnetic_order": "none"}, "notes_on_the_results": {"notes": ["Every transition is moved up by 1.28 eV, which makes the least direct gap 6.37 eV, as in HSE06. That is also its band gap, to within 0.02 eV.", "The transition across r²SCAN+rVV10's least direct gap, at the zone-boundary point k = (1, 0, 0), is weak: its Kane energy 2|p|²/m is 0.01 eV, as a mean over polarisations. That is summed over the 2 transitions within about 0.03 eV of the lowest. The first transition at that point whose mean Kane energy is 1 eV or more lies 1.11 eV higher.", "Some polarisation reaches 1 per μm at 6.37 eV, and at 6.83 eV all of them do, a spread of 0.46 eV. The first polarisation lies at 65° from c and the last nearly perpendicular to the ab plane, 15° apart. In between, the strongest absorption falls back to 0.00 per μm, at 6.57 eV.", "Up to 13 eV, the mean ε₂, smoothed by 0.1 eV, has 5 peaks, of which the lowest in energy and the most prominent are 4.1 at 7.7 eV, 2.8 at 8.5 eV, 1.8 at 9.2 eV and 2.8 at 11.3 eV.", "The remaining notes are on the crystal's structure and ground state.", "The crystal's relaxation began in space group Cc with 68 atoms in the primitive cell, and ended within 0.03 Å of the higher symmetry of space group C2/c."]}, "run_times": {"this_property": ["HSE06 single point with band energies (68 atoms, 16 k-points, bands at 4 k-points): 1.7 min on 16 vCPUs (Intel Xeon).", "r²SCAN+rVV10 single point with independent-particle optics (68 atoms, 40 k-points, 20-point k-mesh for the optics, 317 bands, k·p interpolation between the k-points): 80 s on 16 vCPUs (Intel Xeon).", "r²SCAN+rVV10 single point with independent-particle optics (68 atoms, 40 k-points, 1 k-point for the optics, 126 empty bands): 38 s on 16 vCPUs (AMD EPYC).", "Together these used 58 vCPU-minutes."]}}